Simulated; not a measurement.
{"formula": "Ru2VSi", "space_group": "Fm-3m", "property": "relaxed structure and ground state", "method": {"name": "HSEsol", "program": "dft", "in_general": "The crystal is relaxed with density functional theory in a plane-wave PAW code, using HSEsol, a hybrid of PBEsol with a quarter of exact exchange at short range, with spin. DFT starts from a learned potential's guess (PET-MAD or PET-OMat) where that lies near the starting structure, and from the starting structure too where the guess goes far. A few collinear magnetic orders are tried wherever a moment survives, and the relaxation keeps the starting symmetry unless such an order lowers it. All this is at 0 K, for perfectly ordered crystals, without zero-point energy, spin–orbit coupling, a Hubbard U or long-range dispersion forces. Here r²SCAN relaxes each crystal first and searches its magnetic orders. HSEsol then relaxes it again on a coarser k-mesh, and its energy is corrected to the usual mesh by the change that r²SCAN shows between the two. In HSE06, where we tested it, that leaves an error of about 2 meV per atom in an insulator, and up to 20 in a metal. Where both functionals give a crystal no moments and a gap of over 0.15 eV, and r²SCAN shows that the coarser mesh displaces its structure, that is corrected in the same way.", "caveats": ["In a magnetic alloy or element, HSEsol has several states of the d orbitals, and one of lower symmetry may lie below this one. In our tests in HSE06 one did in four of eight such metals, by 0.04 to 0.21 eV per atom. Opposed spins can themselves lower the symmetry and reach such a state, so the difference between the two orders may be off by as much.", "HSEsol keeps HSE06's screening length, which HSE06's authors chose partly by its agreement with 13 solids' measured band gaps."]}, "notes": ["In a magnetic alloy or element, HSEsol has several states of the d orbitals, and one of lower symmetry may lie below this one. In our tests in HSE06 one did in four of eight such metals, by 0.04 to 0.21 eV per atom. Opposed spins can themselves lower the symmetry and reach such a state, so the difference between the two orders may be off by as much.", "HSEsol began from r²SCAN's result, and ran on a coarser k-mesh. Its energy is corrected to the usual mesh by the change that r²SCAN shows between the two, which in a metal leaves it uncertain by 5 to 20 meV per atom."], "values": {"volume_Å3_per_atom": 12.51, "density_g_per_cm3": 9.33, "formation_energy_eV_per_atom": -0.907, "band_gap_eV": 0.0, "magnetic_order": "antiferromagnetic", "net_spin_moment_μB_per_formula_unit": 0.0, "largest_atomic_spin_moment_μB": 1.03}, "structure": {"cell": {"a": 5.849}, "sites": [["Ru", "8c", 0.25, 0.25, 0.25], ["V", "4a", 0, 0, 0], ["Si", "4b", 0.5, 0.5, 0.5]], "relaxed_in": "HSEsol", "starting_structure": "a calculated one from the Materials Project", "before_relaxation": {"space_group": "Fm-3m", "cell": {"a": 5.907}, "sites": [["Ru", "8c", 0.25, 0.25, 0.25], ["V", "4a", 0, 0, 0], ["Si", "4b", 0.5, 0.5, 0.5]]}}, "notes_on_the_results": {"notes": ["Relaxed Ru₂VSi: space group Fm-3m, 4 atoms in the primitive cell, 12.51 Å³ per atom, 9.33 g/cm³", "Neighbours: Ru has 4 V at 2.53 Å, 4 Si at 2.53 Å and 6 Ru at 2.92 Å. V has 8 Ru at 2.53 Å and 6 Si at 2.92 Å. Si has 8 Ru at 2.53 Å and 6 V at 2.92 Å.", "Formation energy: −0.907 eV per atom, from hcp Ru (space group P6_3/mmc), bcc V (space group Im-3m, ferromagnetic in the lowest state that our search found in HSEsol, unlike the real metal) and Si (space group Fd-3m).", "Magnetism: antiferromagnetic, with no net moment. Spins are opposed in 2/3 of the V–V pairs at 4.14 Å and in none at 5.85 Å. The spins form alternating (100) layers, 2.9 Å apart. The moments within atomic spheres, whose radii are about 0.4 of each atom's shortest bond and so grow with it, are V ±1.03 μB. r²SCAN searched the magnetic orders from five collinear starts, and its best with opposed spins was then relaxed in HSEsol, as were parallel spins. In HSEsol it lies 332 meV per V below them, give or take 80 on these k-meshes. In r²SCAN itself, the best order with opposed spins lies 3.0 meV per V below parallel spins.", "r²SCAN had relaxed the crystal to 12.81 Å³ per atom.", "Band gap (HSEsol): none, so it is a metal."]}, "run_times": {"this_calculation": ["The learned potential PET-OMat, first guess at the structure, which DFT may not use (4 atoms): 7 s on 4 vCPUs (Intel Xeon).", "r²SCAN single point, 12 runs: from 3 s (4 atoms, 6×6×6 k-mesh, spin-polarised) to 49 s (8 atoms, 864 k-points, spin-polarised) on 4 vCPUs, summing to 3.2 min.", "r²SCAN single point (8 atoms, 2,048 k-points, spin-polarised): 16 s on 16 vCPUs (AMD EPYC).", "r²SCAN relaxation, 2 runs (4 atoms, spin-polarised, 4 steps): 5 s (9×9×9 k-mesh) and 17 s (16×16×16 k-mesh) on 4 vCPUs (Intel Xeon 6975P-C).", "r²SCAN relaxation (8 atoms, 2,048 k-points, spin-polarised, 4 steps): 22 s on 16 vCPUs (AMD EPYC).", "HSEsol single point, 4 runs (spin-polarised): from 24 s (4 atoms, 432 k-points) to 2.4 min (8 atoms, 216 k-points) on 16 vCPUs (AMD EPYC), summing to 4.5 min.", "HSEsol relaxation, 2 runs (spin-polarised, 5 steps): 2.1 min (4 atoms, 432 k-points) and 5.6 min (8 atoms, 216 k-points) on 16 vCPUs (AMD EPYC).", "Together these used 3.7 vCPU-hours."]}}